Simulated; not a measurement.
{"series": "Capture at the levels of V_In in bixbyite In₂O₃", "what_changes": "the charge", "about": "These values are gathered from the members' own records, and the series may have further members that aren't given here. A pair of members is compared in the methods that have both. The methods disagree on it if two put it in opposite orders, each by more than any stated margin, and it's otherwise too close to tell if one is within that margin. Signs are counted likewise. A percentage is null where the mean size is within the margin. Agreement between methods doesn't show that they're right.", "quantities": [{"quantity": "the level above the valence band, in eV", "methods_and_checks": ["DFT, in supercells of 120 to 224 sites, with the screened hybrid HSE06, r²SCAN with 1/ε∞ of exact exchange (DD-r²SCAN), the middle-range hybrid HISS and plain r²SCAN. Each has its own band edges and its own curves, along the line between the two charges' minima. A small v is a vacancy. HSE06's levels passed their lab check, missing 55 measured ones, mostly in Si, Ge and GaN, by 0.13 eV on average (10% of the gap), while HISS's and r²SCAN's failed it. HSE06's differences within a host missed by 0.14 eV, nearly their own mean size, its only three in oxides were about 0.4 eV too shallow, and no gate oxide or silicon nitride was checked."], "members": [{"member": "(+2/+1)", "note": "It lies on site 2 of In's 2 kinds (6 O at a mean 2.19 Å in the crystal).", "HSE06": 1.55, "DD-r²SCAN": 1.8, "HISS": 1.57, "r²SCAN": 1.26}, {"member": "(+1/0)", "note": "It lies on site 2 of In's 2 kinds (6 O at a mean 2.19 Å in the crystal). Its own record has further notes. It's outside the gap in r²SCAN.", "HSE06": 2.31, "DD-r²SCAN": 2.51, "HISS": 2.37, "r²SCAN": 1.95}], "agreement": {"margin": 0.03, "all methods": {"on_each_member's_sign": {"disagree": 0}, "on_each_pair's_order": {"disagree": 0}}, "DD-r²SCAN against HSE06": {"on_each_member's_sign": {"disagree": 0}, "on_each_pair's_order": {"disagree": 0}, "mean_difference": 0.225, "mean_absolute_difference_as_percent_of_the_mean_size": 11.7, "mean_absolute_difference_in_changes_between_members_as_percent_of_their_mean_size": 6.6}, "HISS against HSE06": {"on_each_member's_sign": {"disagree": 0}, "on_each_pair's_order": {"disagree": 0}, "mean_difference": 0.04, "mean_absolute_difference_as_percent_of_the_mean_size": 2.1, "mean_absolute_difference_in_changes_between_members_as_percent_of_their_mean_size": 5.3}, "r²SCAN against HSE06": {"on_each_member's_sign": {"disagree": 0}, "on_each_pair's_order": {"disagree": 0}, "mean_difference": -0.325, "mean_absolute_difference_as_percent_of_the_mean_size": 16.8, "mean_absolute_difference_in_changes_between_members_as_percent_of_their_mean_size": 9.2}}}, {"quantity": "the mean of the two charges' relaxation energies, in eV", "methods_and_checks": ["DFT, in supercells of 120 to 224 sites, with the screened hybrid HSE06, r²SCAN with 1/ε∞ of exact exchange (DD-r²SCAN), the middle-range hybrid HISS and plain r²SCAN. Each has its own band edges and its own curves, along the line between the two charges' minima. A small v is a vacancy. These missed their lab check: 20 in HSE06, mostly in GaN, were too large by 0.17 eV on average (53% of their mean), as an offset and not a factor, though changes within a host were good to 28%."], "members": [{"member": "(+2/+1)", "note": "It lies on site 2 of In's 2 kinds (6 O at a mean 2.19 Å in the crystal). r²SCAN's rests on an extended curve.", "HSE06": 1.08, "DD-r²SCAN": 1.14, "HISS": 1.26, "r²SCAN": 0.83}, {"member": "(+1/0)", "note": "It lies on site 2 of In's 2 kinds (6 O at a mean 2.19 Å in the crystal). Its own record has further notes. HSE06's and r²SCAN's rest on an extended curve.", "HSE06": 1.12, "DD-r²SCAN": 1.19, "HISS": 1.27, "r²SCAN": 0.82}], "agreement": {"margin": 0.03, "all methods": {"on_each_member's_sign": {"disagree": 0}, "on_each_pair's_order": {"agree": 0, "disagree": 0}}, "DD-r²SCAN against HSE06": {"on_each_member's_sign": {"disagree": 0}, "on_each_pair's_order": {"disagree": 0}, "mean_difference": 0.065, "mean_absolute_difference_as_percent_of_the_mean_size": 5.9, "mean_absolute_difference_in_changes_between_members_as_percent_of_their_mean_size": 25.0}, "HISS against HSE06": {"on_each_member's_sign": {"disagree": 0}, "on_each_pair's_order": {"agree": 0, "disagree": 0}, "mean_difference": 0.165, "mean_absolute_difference_as_percent_of_the_mean_size": 15.0, "mean_absolute_difference_in_changes_between_members_as_percent_of_their_mean_size": 75.0}, "r²SCAN against HSE06": {"on_each_member's_sign": {"disagree": 0}, "on_each_pair's_order": {"agree": 0, "disagree": 0}, "mean_difference": -0.275, "mean_absolute_difference_as_percent_of_the_mean_size": 25.0, "mean_absolute_difference_in_changes_between_members_as_percent_of_their_mean_size": 125.0}}}, {"quantity": "the classical barrier to capturing an electron, in eV, where the level is in the gap and the curves give one under 2.5", "methods_and_checks": ["DFT, in supercells of 120 to 224 sites, with the screened hybrid HSE06, r²SCAN with 1/ε∞ of exact exchange (DD-r²SCAN), the middle-range hybrid HISS and plain r²SCAN. Each has its own band edges and its own curves, along the line between the two charges' minima. A small v is a vacancy. These missed their lab check: half of 16 in HSE06 were 0.12 to 2.3 eV where the measured activation energy is under 0.09, so a high one doesn't show that the real capture is slow."], "members": [{"member": "(+2/+1)", "note": "It lies on site 2 of In's 2 kinds (6 O at a mean 2.19 Å in the crystal).", "HSE06": 0.0, "DD-r²SCAN": 0.04, "HISS": 0.06, "r²SCAN": 0.06}, {"member": "(+1/0)", "note": "It lies on site 2 of In's 2 kinds (6 O at a mean 2.19 Å in the crystal). Its own record has further notes.", "DD-r²SCAN": 0.01, "HISS": 0.01}]}, {"quantity": "the classical barrier to capturing a hole, in eV, where the level is in the gap and the curves give one under 2.5", "methods_and_checks": ["DFT, in supercells of 120 to 224 sites, with the screened hybrid HSE06, r²SCAN with 1/ε∞ of exact exchange (DD-r²SCAN), the middle-range hybrid HISS and plain r²SCAN. Each has its own band edges and its own curves, along the line between the two charges' minima. A small v is a vacancy. These missed their lab check: half of 16 in HSE06 were 0.12 to 2.3 eV where the measured activation energy is under 0.09, so a high one doesn't show that the real capture is slow."], "members": [{"member": "(+2/+1)", "note": "It lies on site 2 of In's 2 kinds (6 O at a mean 2.19 Å in the crystal).", "HISS": 0.05, "r²SCAN": 0.08}, {"member": "(+1/0)", "note": "It lies on site 2 of In's 2 kinds (6 O at a mean 2.19 Å in the crystal). Its own record has further notes. HSE06's, DD-r²SCAN's and HISS's rest on an extended curve."}]}]}